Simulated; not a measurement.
{"formula": "InVO4", "space_group": "Cmcm", "property": "point defect", "of": {"defect": "F on O's site", "site": ["O", "8f", 0, 0.248, 0.0458]}, "method": {"name": "r²SCAN supercell at one k-point, searched from several starting structures in PBEsol, corrected for its size, and set against HSE06's band edges", "program": "VASP 6.6.1, with our DFT code for the band edges and the permittivity, and pydefect 0.10.1 for the correction", "known_error": "Twenty donors' levels were 0.15 eV from measured ones on average, but the seven deeper than 0.1 eV were 0.4 off and the worst 1.4; formation energies were 0.5 eV off for Schottky and Frenkel pairs, nearly all in halides, and a like calculation of neutral oxygen vacancies was 0.8 eV off."}, "notes": ["Charges from +1 to −1 were calculated, in a supercell of 72 atoms whose images lie 9.6 Å apart. There, at one mean-value k-point, away from Γ, VASP relaxed nine defect structures with PBEsol, and then, with r²SCAN, the best at each charge that the defect held. A relaxation stops, often at its first step in the second functional, once it is predicted to gain under 4 meV more in the first or 8 meV in the second, and that gain is counted. One that runs out of steps may have up to 50 meV left. The size correction (after Kumagai and Oba) uses a static permittivity of 7.9 to 10.8 by axis. Of two sites it is on the one that is lowest at a charge of +1, by 0.26 eV in PBEsol. Its other charges were started only there, and on another site its levels may differ.", "Only the nearest neighbours are listed, so longer bonds may be left out. In such a compound of V, HSE06's gap may be too wide as well as too narrow, and the levels' depths err with it. The edges' error also passes into the formation energies of charged states, and of those with a shallow or localised carrier.", "The remaining notes are on the crystal's structure and ground state.", "In our tests on thirteen oxides of pentavalent V, the gap in r²SCAN was from 13% narrower than the measured one to 30% wider, and more often wider."], "caution": "Some of these results are doubtful; see the notes after them.", "structure": {"cell": {"a": 5.745, "b": 8.523, "c": 6.645}, "sites": [["In", "4a", 0, 0, 0], ["V", "4c", 0, 0.3599, 0.25], ["O", "8f", 0, 0.248, 0.0458], ["O", "8g", 0.2431, 0.9752, 0.25]], "relaxed_in": "r²SCAN", "starting_structure": "a measured one from the Crystallography Open Database"}, "values": {"host_band_gap_eV": 4.71, "stable_charges": [1, 0], "further_charges_may_be_stable": true, "transition_levels": [{"charges": "+1/0", "above_valence_band_eV": 3.21, "below_conduction_band_eV": 1.5}], "formation_energy_with_fermi_level_at_valence_band_top_eV": {"+1": -2.27, "0": 0.94}, "formation_energy_with_fermi_level_in_mid_gap_eV": 0.08, "growth_for_these_energies": {"favours_the_defect": "most", "chemical_potentials_from_elements_at_0_K_eV": {"F": -3.15, "O": -1.99}, "in_equilibrium_with": ["solid InOF from the Materials Project", "solid V₆O₁₁F from the Materials Project"]}, "unpaired_electrons": {"+1": 0, "0": 1}, "capture_of_a_carrier": {"charge_before": 0, "captures": "hole", "zero_phonon_line_eV": 3.21, "relaxation_energy_eV": 1.0, "mean_phonon_energy_meV": 79, "huang_rhys_factor": 12.6, "classical_barrier_to_nonradiative_capture_eV": 1.22, "emission_peak_if_radiative_eV": 2.21, "emission_width_at_300_K_eV": 0.69}}, "ground_state": {"method": "r²SCAN", "program": "our DFT code", "energy_above_hull_meV_per_atom": 0, "magnetic_order": "none"}, "notes_on_the_results": {"notes": ["Aligned by the mean electrostatic potential, HSE06's valence-band top lies 0.67 eV below r²SCAN's, and its conduction-band bottom 0.47 eV above r²SCAN's, whose gap is 3.57 eV with the supercell's settings. Unless it is said below, a deep level stays put while those edges move, so its depth changes by that edge's shift.", "It isn't clear whether one of its orbitals shifts with a band edge from r²SCAN to HSE06, which leaves its acceptor level (between 4.33 and 4.71 eV above the valence-band top) unsettled.", "At a charge of +1, it has 1 V at 1.79 Å, where O had 1 V at 1.66 Å. At a charge of 0, with one unpaired electron and 87% of the atoms' spin on one V, it has 1 V at 1.87 Å and 1 In at 2.18 Å, where O had 1 V at 1.66 Å and 1 In at 2.14 Å.", "At a charge of 0 the defect can capture a hole from the valence-band top, which frees 3.21 eV. The atoms then move, by 2.0 amu^½ Å in mass-weighted distance, and give 1.00 eV to phonons, so the emission peaks at 2.21 eV. Of that relaxation, 0.28 eV is the correction for the cell's size, mostly for the ions' polarisation beyond it. The motion and its forces are only those within the cell. By the forces that set off that motion, the phonons' mean energy is 79 meV, and so the Huang–Rhys factor is 13. That makes the band 0.66 eV wide at half its height in the cold, and 0.69 eV at 300 K. The two states' parabolas cross 1.2 eV up, which is the classical barrier to capture without light. Any error in HSE06's gap passes into these energies. Stiff modes rule the phonons' mean energy, so the Huang–Rhys factor is a lower bound. The hole is taken from its band's edge, though by this method it first traps itself in this crystal, by 0.33 eV, which would lower the zero-phonon line by as much. In our tests in GaN, this method's emission peaks were 0.15 to 0.9 eV too low.", "At a charge of −1 the extra electrons spread widely from each of the search's usual starting structures that settled in PBEsol, whose conduction band lies too low. So three distorted starting structures were relaxed again at a k-point where that band lies 0.08 eV higher. None gave a settled structure with those electrons localised in the gap. A DX centre isn't ruled out.", "These numbers aren't settled, and are only for information. With the Fermi level at the valence-band top, the formation energy came out at 5.74 eV at a charge of −1.", "F₂ and O₂ are taken as no richer than at 1000 K and 1 bar, and all else is at 0 K. With the Fermi level less than 2.27 eV above the valence-band top its energy is below zero, so it would form until it had pushed the Fermi level back."]}, "run_times": {"this_property": ["Our DFT code, r²SCAN single point (12 atoms, 60 k-points): 9 s on 4 vCPUs (Intel Xeon Platinum 8375C).", "Our DFT code, HSE06 single point with band energies (12 atoms, 45 k-points, bands at 1 k-point): 47 s on 16 vCPUs (Intel Xeon).", "Our DFT code, r²SCAN single point with band energies (12 atoms, 180 k-points, bands at 4 k-points): 18 s on 4 vCPUs (Intel Xeon).", "Our DFT code, r²SCAN DFPT Γ-point phonons, permittivity and Born charges with their ground state (12 atoms, 60 k-points, further k-points of its own for the field's response): 28 s on 16 vCPUs (AMD EPYC).", "pydefect, finite-size charge corrections, 11 runs: 2 to 3 s each on 4 vCPUs (AMD EPYC), summing to 30 s.", "Its runs, timed or not, include those on the perfect crystal, and any on an element, but not those behind its hull of competing phases."]}}